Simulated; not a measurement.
{"series": "Core levels after adsorption of compounds of W on bare Mo(110)", "what_changes": "the ligands", "about": "These values are gathered from the members' own records, and the series may have further members that aren't given here. A pair of members is compared in the methods that have both. The methods disagree on it if two put it in opposite orders, each by more than any stated margin, and it's otherwise too close to tell if one is within that margin. Signs are counted likewise. A percentage is null where the mean size is within the margin. Agreement between methods doesn't show that they're right.", "quantities": [{"quantity": "W 4f7/2 binding energy from the Fermi level, in eV", "methods_and_checks": ["Plane-wave PAW DFT in VASP 6.6.1, as the difference of total energies with and without a core hole, corrected on a surface for the hole's periodic images. Each functional takes the same structure, which r²SCAN+rVV10 in our DFT code relaxed, mostly from a learned potential's proposal. Each element's binding energies are tied to one measured line, so the functionals' agreement on their size shows little, and it's their changes between members that test them. The runs have a frozen core, and on our test molecules r²SCAN's 2p shifts of Al, Si, P and S were on average 6 to 7% larger than all-electron PySCF's, by up to 0.6 eV, and some metals' were off by as large a share or more. A small shift whose initial- and final-state parts nearly cancel can be off by a larger one. A member with unlike atoms of an element gives the sort that its note names. Unless the quantity names an element, that atom can be of another element from one member to the next, as the one that binds comes first. Outside metals each face has its own zero, its vacuum level, so a change of binding energy between faces includes that of their potentials, and spectra wouldn't show it as it stands. Members can differ in their site and coverage, and their own records have the known errors."], "members": [{"member": "WOCl4", "note": "4f7/2 of W in WOCl4, bonded to O and 4 Cl, and to 4 Mo of the surface; its own record has a doubt; its sort is unchecked against measurements", "r²SCAN": 31.77, "RPBE": 31.78, "PBEsol": 31.79}, {"member": "WCl5", "note": "4f7/2 of W in WCl5, bonded to 5 Cl, and to 2 Mo of the surface; its sort is unchecked against measurements", "r²SCAN": 31.6, "RPBE": 31.65, "PBEsol": 31.66}, {"member": "WF6", "note": "4f7/2 of W in WF6, bonded to 6 F, and to Mo of the surface; its own record has a doubt; its sort is unchecked against measurements", "r²SCAN": 33.51, "RPBE": 33.42, "PBEsol": 33.39}, {"member": "W(CO)6", "note": "4f7/2 of W in W(CO)6, bonded to 6 C, and to Mo of the surface; its own record has a doubt; its sort is unchecked against measurements", "r²SCAN": 31.45, "RPBE": 31.47, "PBEsol": 31.44}, {"member": "W(NtBu)2(NMe2)2", "note": "4f7/2 of W in W(NtBu)2(NMe2)2, bonded to 4 N, and to Mo of the surface; its own record has a doubt; its sort is unchecked against measurements", "r²SCAN": 31.93, "RPBE": 31.87, "PBEsol": 31.84}], "agreement": {"margin": 0.1, "all methods": {"on_each_member's_sign": {"agree": 5, "disagree": 0}, "on_each_pair's_order": {"agree": 9, "disagree": 0, "too_close_to_tell": 1}}, "RPBE against r²SCAN": {"on_each_member's_sign": {"agree": 5, "disagree": 0}, "on_each_pair's_order": {"agree": 9, "disagree": 0, "too_close_to_tell": 1}, "mean_difference": -0.014, "mean_absolute_difference_as_percent_of_the_mean_size": 0.1, "mean_absolute_difference_in_changes_between_members_as_percent_of_their_mean_size": 8.1}, "PBEsol against r²SCAN": {"on_each_member's_sign": {"agree": 5, "disagree": 0}, "on_each_pair's_order": {"agree": 9, "disagree": 0, "too_close_to_tell": 1}, "mean_difference": -0.028, "mean_absolute_difference_as_percent_of_the_mean_size": 0.2, "mean_absolute_difference_in_changes_between_members_as_percent_of_their_mean_size": 10.6}}}, {"quantity": "shift of the named atom's line from the free molecule's, in eV", "methods_and_checks": ["Plane-wave PAW DFT in VASP 6.6.1, as the difference of total energies with and without a core hole, corrected on a surface for the hole's periodic images. Each functional takes the same structure, which r²SCAN+rVV10 in our DFT code relaxed, mostly from a learned potential's proposal. Each element's binding energies are tied to one measured line, so the functionals' agreement on their size shows little, and it's their changes between members that test them. The runs have a frozen core, and on our test molecules r²SCAN's 2p shifts of Al, Si, P and S were on average 6 to 7% larger than all-electron PySCF's, by up to 0.6 eV, and some metals' were off by as large a share or more. A small shift whose initial- and final-state parts nearly cancel can be off by a larger one. A member with unlike atoms of an element gives the sort that its note names. Unless the quantity names an element, that atom can be of another element from one member to the next, as the one that binds comes first. Outside metals each face has its own zero, its vacuum level, so a change of binding energy between faces includes that of their potentials, and spectra wouldn't show it as it stands. Members can differ in their site and coverage, and their own records have the known errors."], "members": [{"member": "WOCl4", "note": "4f7/2 of W in WOCl4, bonded to O and 4 Cl, and to 4 Mo of the surface; counted from free WOCl4's W bonded to O and 4 Cl; its own record has a doubt; its sort is unchecked against measurements", "r²SCAN": -6.49, "RPBE": -6.18, "PBEsol": -5.88}, {"member": "WF6", "note": "4f7/2 of W in WF6, bonded to 6 F, and to Mo of the surface; counted from free WF6's W bonded to 6 F; its own record has a doubt; its sort is unchecked against measurements", "r²SCAN": -7.73, "RPBE": -7.32, "PBEsol": -7.05}, {"member": "W(NtBu)2(NMe2)2", "note": "4f7/2 of W in W(NtBu)2(NMe2)2, bonded to 4 N, and to Mo of the surface; counted from free W(NtBu)2(NMe2)2's W bonded to 4 N; its own record has a doubt; its sort is unchecked against measurements", "r²SCAN": -1.58, "RPBE": -1.54, "PBEsol": -1.28}], "agreement": {"margin": 0.1, "all methods": {"on_each_member's_sign": {"agree": 3, "disagree": 0}, "on_each_pair's_order": {"agree": 3, "disagree": 0}}, "RPBE against r²SCAN": {"on_each_member's_sign": {"agree": 3, "disagree": 0}, "on_each_pair's_order": {"agree": 3, "disagree": 0}, "mean_difference": 0.253, "mean_absolute_difference_as_percent_of_the_mean_size": 4.8, "mean_absolute_difference_in_changes_between_members_as_percent_of_their_mean_size": 6.0}, "PBEsol against r²SCAN": {"on_each_member's_sign": {"agree": 3, "disagree": 0}, "on_each_pair's_order": {"agree": 3, "disagree": 0}, "mean_difference": 0.53, "mean_absolute_difference_as_percent_of_the_mean_size": 10.1, "mean_absolute_difference_in_changes_between_members_as_percent_of_their_mean_size": 6.2}}}, {"quantity": "Cl 2p3/2 binding energy from the Fermi level, in eV", "methods_and_checks": ["Plane-wave PAW DFT in VASP 6.6.1, as the difference of total energies with and without a core hole, corrected on a surface for the hole's periodic images. Each functional takes the same structure, which r²SCAN+rVV10 in our DFT code relaxed, mostly from a learned potential's proposal. Each element's binding energies are tied to one measured line, so the functionals' agreement on their size shows little, and it's their changes between members that test them. The runs have a frozen core, and on our test molecules r²SCAN's 2p shifts of Al, Si, P and S were on average 6 to 7% larger than all-electron PySCF's, by up to 0.6 eV, and some metals' were off by as large a share or more. A small shift whose initial- and final-state parts nearly cancel can be off by a larger one. A member with unlike atoms of an element gives the sort that its note names. Unless the quantity names an element, that atom can be of another element from one member to the next, as the one that binds comes first. Outside metals each face has its own zero, its vacuum level, so a change of binding energy between faces includes that of their potentials, and spectra wouldn't show it as it stands. Members can differ in their site and coverage, and their own records have the known errors."], "members": [{"member": "WOCl4", "note": "2p3/2 of Cl in WOCl4, bonded to W, and to 3 Mo of the surface; its own record has a doubt; its sort is unchecked against measurements", "r²SCAN": 199.47, "RPBE": 199.49, "PBEsol": 199.52}, {"member": "WCl5", "note": "2p3/2 of Cl in WCl5, bonded to W, and to 3 Mo of the surface; its sort is unchecked against measurements", "r²SCAN": 199.48, "RPBE": 199.53, "PBEsol": 199.58}], "agreement": {"margin": 0.1, "all methods": {"on_each_member's_sign": {"agree": 2, "disagree": 0}, "on_each_pair's_order": {"agree": 0, "disagree": 0, "too_close_to_tell": 1}}, "RPBE against r²SCAN": {"on_each_member's_sign": {"agree": 2, "disagree": 0}, "on_each_pair's_order": {"agree": 0, "disagree": 0, "too_close_to_tell": 1}, "mean_difference": 0.035, "mean_absolute_difference_as_percent_of_the_mean_size": 0.0, "mean_absolute_difference_in_changes_between_members_as_percent_of_their_mean_size": null}, "PBEsol against r²SCAN": {"on_each_member's_sign": {"agree": 2, "disagree": 0}, "on_each_pair's_order": {"agree": 0, "disagree": 0, "too_close_to_tell": 1}, "mean_difference": 0.075, "mean_absolute_difference_as_percent_of_the_mean_size": 0.0, "mean_absolute_difference_in_changes_between_members_as_percent_of_their_mean_size": null}}}, {"quantity": "O 1s binding energy from the Fermi level, in eV", "methods_and_checks": ["Plane-wave PAW DFT in VASP 6.6.1, as the difference of total energies with and without a core hole, corrected on a surface for the hole's periodic images. Each functional takes the same structure, which r²SCAN+rVV10 in our DFT code relaxed, mostly from a learned potential's proposal. Each element's binding energies are tied to one measured line, so the functionals' agreement on their size shows little, and it's their changes between members that test them. The runs have a frozen core, and on our test molecules r²SCAN's 2p shifts of Al, Si, P and S were on average 6 to 7% larger than all-electron PySCF's, by up to 0.6 eV, and some metals' were off by as large a share or more. A small shift whose initial- and final-state parts nearly cancel can be off by a larger one. A member with unlike atoms of an element gives the sort that its note names. Unless the quantity names an element, that atom can be of another element from one member to the next, as the one that binds comes first. Outside metals each face has its own zero, its vacuum level, so a change of binding energy between faces includes that of their potentials, and spectra wouldn't show it as it stands. Members can differ in their site and coverage, and their own records have the known errors."], "members": [{"member": "WOCl4", "note": "1s of O in WOCl4, bonded to W, and to 3 Mo of the surface; its own record has a doubt; its sort is unchecked against measurements", "r²SCAN": 530.78, "RPBE": 530.88, "PBEsol": 531.12}, {"member": "W(CO)6", "note": "1s of O in W(CO)6, bonded to C, and to 2 Mo of the surface; its own record has a doubt; its sort is unchecked against measurements", "r²SCAN": 531.13, "RPBE": 531.18, "PBEsol": 531.36}], "agreement": {"margin": 0.1, "all methods": {"on_each_member's_sign": {"agree": 2, "disagree": 0}, "on_each_pair's_order": {"agree": 1, "disagree": 0}}, "RPBE against r²SCAN": {"on_each_member's_sign": {"agree": 2, "disagree": 0}, "on_each_pair's_order": {"agree": 1, "disagree": 0}, "mean_difference": 0.075, "mean_absolute_difference_as_percent_of_the_mean_size": 0.0, "mean_absolute_difference_in_changes_between_members_as_percent_of_their_mean_size": 14.3}, "PBEsol against r²SCAN": {"on_each_member's_sign": {"agree": 2, "disagree": 0}, "on_each_pair's_order": {"agree": 1, "disagree": 0}, "mean_difference": 0.285, "mean_absolute_difference_as_percent_of_the_mean_size": 0.1, "mean_absolute_difference_in_changes_between_members_as_percent_of_their_mean_size": 31.4}}}, {"quantity": "shift from the substrate's own line, of a surface atom that the species has changed, in eV", "methods_and_checks": ["Plane-wave PAW DFT in VASP 6.6.1, as the difference of total energies with and without a core hole, corrected on a surface for the hole's periodic images. Each functional takes the same structure, which r²SCAN+rVV10 in our DFT code relaxed, mostly from a learned potential's proposal. Each element's binding energies are tied to one measured line, so the functionals' agreement on their size shows little, and it's their changes between members that test them. The runs have a frozen core, and on our test molecules r²SCAN's 2p shifts of Al, Si, P and S were on average 6 to 7% larger than all-electron PySCF's, by up to 0.6 eV, and some metals' were off by as large a share or more. A small shift whose initial- and final-state parts nearly cancel can be off by a larger one. A member with unlike atoms of an element gives the sort that its note names. Unless the quantity names an element, that atom can be of another element from one member to the next, as the one that binds comes first. Outside metals each face has its own zero, its vacuum level, so a change of binding energy between faces includes that of their potentials, and spectra wouldn't show it as it stands. Members can differ in their site and coverage, and their own records have the known errors."], "members": [{"member": "WOCl4", "note": "3d5/2 of surface Mo bonded to 10 Mo, and to O, W and Cl of the species; its own record has a doubt; its sort is unchecked against measurements", "r²SCAN": -0.04, "RPBE": -0.06, "PBEsol": -0.06}, {"member": "WCl5", "note": "3d5/2 of surface Mo bonded to 10 Mo, and to Cl of the species; its sort is unchecked against measurements", "r²SCAN": -0.18, "RPBE": -0.2, "PBEsol": -0.19}, {"member": "WF6", "note": "3d5/2 of surface Mo bonded to 10 Mo, and to F of the species; its own record has a doubt; its sort is unchecked against measurements", "r²SCAN": 0.01, "RPBE": -0.01, "PBEsol": 0.0}, {"member": "W(CO)6", "note": "3d5/2 of surface Mo bonded to 10 Mo, and to 2 C of the species; its own record has a doubt; its sort is unchecked against measurements", "r²SCAN": -0.31, "RPBE": -0.31, "PBEsol": -0.32}, {"member": "W(NtBu)2(NMe2)2", "note": "3d5/2 of surface Mo bonded to 10 Mo, and to N of the species; its own record has a doubt; its sort is unchecked against measurements", "r²SCAN": -0.03, "RPBE": -0.05, "PBEsol": -0.05}], "agreement": {"margin": 0.1, "all methods": {"on_each_member's_sign": {"agree": 2, "disagree": 0, "too_close_to_tell": 3}, "on_each_pair's_order": {"agree": 7, "disagree": 0, "too_close_to_tell": 3}}, "RPBE against r²SCAN": {"on_each_member's_sign": {"agree": 2, "disagree": 0, "too_close_to_tell": 3}, "on_each_pair's_order": {"agree": 7, "disagree": 0, "too_close_to_tell": 3}, "mean_difference": -0.016, "mean_absolute_difference_as_percent_of_the_mean_size": 14.0, "mean_absolute_difference_in_changes_between_members_as_percent_of_their_mean_size": 5.1}, "PBEsol against r²SCAN": {"on_each_member's_sign": {"agree": 2, "disagree": 0, "too_close_to_tell": 3}, "on_each_pair's_order": {"agree": 7, "disagree": 0, "too_close_to_tell": 3}, "mean_difference": -0.014, "mean_absolute_difference_as_percent_of_the_mean_size": 12.3, "mean_absolute_difference_in_changes_between_members_as_percent_of_their_mean_size": 3.8}}}, {"quantity": "C 1s binding energy from the Fermi level, in eV", "methods_and_checks": ["Plane-wave PAW DFT in VASP 6.6.1, as the difference of total energies with and without a core hole, corrected on a surface for the hole's periodic images. Each functional takes the same structure, which r²SCAN+rVV10 in our DFT code relaxed, mostly from a learned potential's proposal. Each element's binding energies are tied to one measured line, so the functionals' agreement on their size shows little, and it's their changes between members that test them. The runs have a frozen core, and on our test molecules r²SCAN's 2p shifts of Al, Si, P and S were on average 6 to 7% larger than all-electron PySCF's, by up to 0.6 eV, and some metals' were off by as large a share or more. A small shift whose initial- and final-state parts nearly cancel can be off by a larger one. A member with unlike atoms of an element gives the sort that its note names. Unless the quantity names an element, that atom can be of another element from one member to the next, as the one that binds comes first. Outside metals each face has its own zero, its vacuum level, so a change of binding energy between faces includes that of their potentials, and spectra wouldn't show it as it stands. Members can differ in their site and coverage, and their own records have the known errors."], "members": [{"member": "W(CO)6", "note": "1s of C in W(CO)6, bonded to O and W, and to 3 Mo of the surface; the mean of 2 at 284.26 and 1 at 284.90 in r²SCAN; its own record has a doubt; its sort is unchecked against measurements", "r²SCAN": 284.47, "RPBE": 284.53, "PBEsol": 284.75}, {"member": "W(NtBu)2(NMe2)2", "note": "1s of C in W(NtBu)2(NMe2)2, bonded to 3 H and N; its own record has a doubt; its sort is unchecked against measurements", "r²SCAN": 285.28, "RPBE": 285.24, "PBEsol": 285.21}], "agreement": {"margin": 0.1, "all methods": {"on_each_member's_sign": {"agree": 2, "disagree": 0}, "on_each_pair's_order": {"agree": 1, "disagree": 0}}, "RPBE against r²SCAN": {"on_each_member's_sign": {"agree": 2, "disagree": 0}, "on_each_pair's_order": {"agree": 1, "disagree": 0}, "mean_difference": 0.01, "mean_absolute_difference_as_percent_of_the_mean_size": 0.0, "mean_absolute_difference_in_changes_between_members_as_percent_of_their_mean_size": 12.3}, "PBEsol against r²SCAN": {"on_each_member's_sign": {"agree": 2, "disagree": 0}, "on_each_pair's_order": {"agree": 1, "disagree": 0}, "mean_difference": 0.105, "mean_absolute_difference_as_percent_of_the_mean_size": 0.1, "mean_absolute_difference_in_changes_between_members_as_percent_of_their_mean_size": 43.2}}}]}